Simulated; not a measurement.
{"formula": "Pd6SnSb2", "space_group": "P-62m", "property": "optical response and colour of a metal", "method": {"name": "r²SCAN", "program": "dft", "known_error": "In our tests on 21 metals, its reflectance near 633 nm missed the measured one by 4 percentage points in the median, but by 19 to 28 in copper, TiN and AuAl₂, and in an earlier test by 38 in VN."}, "notes": ["The spectrum is that of independent particles, without local fields or spin–orbit coupling. The free electrons' damping isn't calculated, but taken as 0.1 eV. The transitions between bands are smeared by 0.1 eV, and their lifetimes, which would smooth peaks and dips, are left out.", "A reflectance is a flat surface's at normal incidence, and the colour is that of its mirror reflection in daylight. They and ε are means over polarisations. The film is free-standing and has that mean ε, and the sunlight is AM1.5G. The sphere is far smaller than the wavelength, and a value for a range is a mean over photon energy.", "The lowest plasmon is taken as the first energy at which ε₁ rises through zero with an ε₂ under 2, or under 5 if that zero is sharp. The strongest peak of energy loss can lie far higher. Over 8 eV ε₁ often grazes zero, so the plasmon can be many eV wide, and another zero could have counted. Its energy hasn't been tested against measurement."], "structure": {"cell": {"a": 7.457, "c": 3.213}, "sites": [["Pd", "3f", 0.3712, 0, 0], ["Pd", "3g", 0.7051, 0, 0.5], ["Sn", "1a", 0, 0, 0], ["Sb", "2d", "1/3", "2/3", 0.5]], "relaxed_in": "r²SCAN", "starting_structure": "a calculated one from the Alexandria database"}, "values": {"unscreened_plasma_energy_of_free_electrons_eV": 4.91, "least_unscreened_plasma_energy_over_polarisations_eV": 4.47, "polarisation_of_plasmon_and_onset": "across c", "lowest_plasmon_eV": 13.77, "interband_onset_eV": null, "reflectance_percent": {"450 nm": 45, "550 nm": 55, "633 nm": 59, "650 nm": 59}, "permittivity_at_633_nm": {"ε1": -5.8, "ε2": 18}, "interband_ε2": {"0.5 eV": 67, "0.75 eV": 52, "1 eV": 30, "1.25 eV": 26, "1.5 eV": 21, "2 eV": 17, "3 eV": 9.5, "5 eV": 6.7}, "plasmonic_quality_−ε1/ε2_at_633_nm": 0.33, "colour_CIELAB": {"L*": 79, "a*": -1, "b*": 10, "C*": 10}, "sunlight_absorbed_by_an_opaque_piece_percent": 39, "daylight_through_a_10_nm_film_percent": 30, "width_of_hyperbolic_range_eV": 0.0, "absorption_of_a_small_sphere_in_water_um2_per_um3": {"400 to 700 nm": 21, "700 to 1350 nm": 5.5}, "mean_interband_ε2_from_800_to_2500_nm": 37}, "ground_state": {"method": "r²SCAN", "program": "dft", "energy_above_hull_meV_per_atom": 17, "magnetic_order": "none"}, "notes_on_the_results": {"notes": ["The free electrons' plasma energy is 4.91 eV (5.1 across c and 4.5 along c). The plasmon is given for light polarised across c, where the crystal conducts best. That polarisation's ε₁ first rises through zero at 2.82 eV, but with an ε₂ of 9.5 that is too damped to count as a plasmon. The lowest zero that is sharp, or has little loss, is the plasmon at 13.77 eV.", "For light polarised across c, the ε₂ of the transitions between bands is already over 1 at 0.3 eV, the lowest energy that is looked at, so no onset is given. A clear window, in which it stays under 1 just above the plasmon, is looked for only where the plasmon lies under 5 eV.", "At 633 nm, depending on the polarisation, it reflects 58% across c and 61% along c, a contrast of 3 points.", "The absorption of a small sphere of it in water has no strong, clear peak between 0.5 and 5 eV, but rises to 63 μm² per μm³ by 5 eV. The sphere's plasmon needs ε₁ near −3.5 and a small ε₂.", "From 3.70 eV to 5.27 eV, ε₁ is negative for one polarisation and positive for another, and that is the widest of several such stretches. But to count as hyperbolic it has to be larger in size than ε₂ in both, and no such range is 0.05 eV wide. Within that stretch it comes nearest at 4.72 eV, where ε is −1.5 + 7.2i across c and 1.4 + 6.7i along c."]}, "run_times": {"this_property": ["r²SCAN single point with independent-particle optics (9 atoms, 504 k-points, 155 bands, k·p interpolation between the k-points): 2.1 min on 4 vCPUs (AMD EPYC)."]}}